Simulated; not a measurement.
{"formula": "Ca5P3", "space_group": "Pnma", "property": "refractive index and optical absorption", "method": {"name": "r²SCAN+rVV10 by independent particles, moved to HSE06's gap, without excitons, local fields, phonons or spin–orbit coupling", "program": "dft", "known_error": "We have no test on magnets, and in our tests on 54 other crystals with direct gaps over 1.2 eV, it missed the refractive index measured below the gap by 3% on average."}, "notes": ["In a magnet one shift for all transitions is crude, and those within an ion's own shell, which colour many such crystals, are missing.", "The onsets share the error of HSE06's gap. We have no test on such magnets, and in our tests on 44 magnetic insulators of 3d metals HSE06 missed the measured gap by 0.7 eV on average.", "Coordinates of k are in the reciprocal axes of the conventional cell.", "The remaining notes are on the crystal's structure and ground state.", "r²SCAN+rVV10 can choose the wrong magnetic order, or give one to a crystal that really has none."], "caution": "Some of these results are doubtful; see the notes after them.", "values": {"refractive_index_at_long_wavelengths": 2.94, "electronic_permittivity": 8.66, "refractive_index_at_589_nm": 3.01, "refractive_index_at_589_nm_by_polarisation": {"along a": 2.82, "along b": 3.25, "along c": 2.94}, "birefringence_at_long_wavelengths": 0.14, "birefringence_at_589_nm": 0.43, "abbe_number": null, "onset_of_direct_absorption_at_1_per_μm_eV": 1.07, "onset_above_band_gap_eV": 0.17, "onset_of_direct_absorption_at_10_per_μm_eV": 1.41, "direct_absorption_at_589_nm_per_μm": 5.7, "efficiency_of_an_ideal_solar_cell_0.5_μm_thick_by_direct_absorption_percent": 25.1}, "structure": {"cell": {"a": 11.813, "b": 8.697, "c": 7.673}, "sites": [["Ca", "4c", 0.004, 0.25, 0.0363], ["Ca", "4c", 0.2207, 0.25, 0.3195], ["Ca", "4c", 0.3007, 0.25, 0.8423], ["Ca", "8d", 0.0872, 0.0359, 0.6819], ["P", "4c", 0.4872, 0.25, 0.0735], ["P", "8d", 0.173, 0.5096, 0.051]], "relaxed_in": "r²SCAN+rVV10", "starting_structure": "a guess, made by putting other elements into another crystal's structure, and relaxing or resizing it with learned potentials"}, "ground_state": {"method": "r²SCAN+rVV10", "program": "dft", "energy_above_hull_meV_per_atom": 9, "magnetic_order": "ferromagnetic", "kind_of_order_is_decided_in_this_method": false}, "notes_on_the_results": {"notes": ["Every transition is moved up by 0.27 eV, which makes the least direct gap 1.07 eV, as in HSE06. The band gap in HSE06 is 0.90 eV, and without a phonon or the flip of a spin nothing is absorbed between the two.", "The transition across r²SCAN+rVV10's least direct gap, at a point near k = (0.08, 0, 0.28), is weak: its Kane energy 2|p|²/m is 0.19 eV, as a mean over polarisations (0.24 along a, 0.00 along b and 0.33 along c). The first transition at that point whose mean Kane energy is 1 eV or more lies 1.27 eV higher.", "Some polarisation reaches 1 per μm at 1.07 eV, and at 1.19 eV all of them do, a spread of 0.12 eV. By axis, it is first reached at 1.07 eV along a, 1.19 eV along b and 1.07 eV along c.", "Up to 8 eV, the mean ε₂, smoothed by 0.1 eV, has peaks of 3.9 at 1.4 eV and 11 at 3.5 eV.", "Light of 589 nm lies above the direct gap, so the index there is the real part of a complex one, which we haven't tested and which can change fast with the wavelength. The mean index rises by 0.5629 from 656 to 486 nm, for an Abbe number of 3.6, which doesn't count, since the crystal absorbs at or near those wavelengths.", "Sunlight (AM1.5G) offers 52.1 mA/cm² above the band gap of 0.90 eV, of which a film 500 nm thick on a mirror, with no reflection at its front, absorbs 44.6 by direct transitions. With only the radiative loss of a perfect absorber with that gap, a film's efficiency would be 25.1%.", "The remaining notes are on the crystal's structure and ground state.", "The crystal lies 9 meV per atom above another structure of this formula, one built by analogy with a form of Ca₅As₃, in space group P6_3/mcm.", "The magnetic order is undecided, since a rougher run with opposed spins, which are slight within the atomic spheres, ended near or below parallel spins and wasn't followed up.", "Where a spin is spread over several atoms, as here, the gap in r²SCAN+rVV10 was typically about half of HSE06's in our tests."]}, "run_times": {"this_property": ["HSE06 single point with band energies (32 atoms, 12 k-points, bands at 7 k-points, spin-polarised): 69 s on 32 vCPUs (Intel Xeon).", "r²SCAN+rVV10 single point with independent-particle optics (32 atoms, 72 k-points, 36-point k-mesh for the optics, 376 bands, k·p interpolation between the k-points, spin-polarised): 77 s on 16 vCPUs (AMD EPYC).", "r²SCAN+rVV10 single point with independent-particle optics (32 atoms, 72 k-points, 1 k-point for the optics, 147 empty bands, spin-polarised): 68 s on 16 vCPUs (AMD EPYC).", "Together these used 75 vCPU-minutes."]}}